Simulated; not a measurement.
{"formula": "Cs2Sc2HfTe6", "space_group": "C2/m", "property": "electric field gradients and quadrupole couplings", "method": {"name": "r²SCAN+rVV10", "program": "dft", "known_error": "In our tests on 74 crystals, 83 quadrupole couplings of various elements lay typically 10% from the measured ones, and within 25% four times in five, though small ones can be far off."}, "notes": ["The gradients are for atoms at rest. Vzz is the tensor's principal value of largest size. A coupling is the size of eQVzz/h, for the isotope's tabulated quadrupole moment Q (Stone, IAEA, INDC(NDS)-0833, 2021). A site's number counts its element's sites in the structure's order.", "Spin–orbit coupling is left out, which can move the gradients at and beside Hf and Te. In our tests it moved some heavy elements' by next to nothing, and Bi's in Bi₂Se₃ by over half.", "The remaining notes are on the crystal's structure and ground state.", "Without spin–orbit coupling, a narrow gap in r²SCAN+rVV10 of a compound of Sb, Te, Hg or Tl can be too wide as well as too narrow.", "With spin–orbit coupling a gap in r²SCAN+rVV10 is usually too narrow, so it needn't be nearer the real one than the gap without."], "caution": "Some of these results are doubtful; see the notes after them.", "values": {"sites": {"Cs": {"Vzz_1e21_V_per_m2": -10.3, "asymmetry": 0.04, "isotope": "133Cs", "quadrupole_coupling_size_MHz": 0.85, "highest_NQR_line_MHz": 0.182}, "Sc": {"Vzz_1e21_V_per_m2": -0.66, "asymmetry": 0.08, "Vzz_axis": "at 51° to its shortest bond (to Te)", "isotope": "45Sc", "quadrupole_coupling_size_MHz": 3.51, "highest_NQR_line_MHz": 0.753}, "Hf": {"Vzz_1e21_V_per_m2": -3.47, "asymmetry": 0.25, "isotope": "177Hf", "quadrupole_coupling_size_MHz": 283, "highest_NQR_line_MHz": 60.2}, "Te1": {"Vzz_1e21_V_per_m2": 3.51, "asymmetry": 0.96}, "Te2": {"Vzz_1e21_V_per_m2": -2.53, "asymmetry": 0.89}}}, "structure": {"cell": {"a": 7.231, "b": 12.545, "c": 9.372, "beta": 105.26}, "sites": [["Cs", "4g", 0, 0.1675, 0], ["Sc", "4h", 0, 0.3319, 0.5], ["Hf", "2c", 0, 0, 0.5], ["Te", "4i", 0.2703, 0, 0.3182], ["Te", "8j", 0.2288, 0.1629, 0.6832]], "relaxed_in": "r²SCAN+rVV10", "starting_structure": "a calculated one from the Alexandria database"}, "ground_state": {"method": "r²SCAN+rVV10", "program": "dft", "energy_above_hull_meV_per_atom": 0, "magnetic_order": "none"}, "notes_on_the_results": {"notes": ["Where the asymmetry is near 1, Vzz's sign and axis say little."]}, "run_times": {"this_property": ["r²SCAN+rVV10 single point with electric field gradients (11 atoms, 100 k-points): 14 s on 16 vCPUs (Intel Xeon)."]}}